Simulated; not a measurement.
{"formula": "Tl3In2I5", "space_group": "C2/m", "property": "orbital make-up of the electronic states", "method": {"name": "r²SCAN+rVV10, with Löwdin's projections of the states", "program": "our DFT code", "known_error": "In our tests on 61 crystals, our DFT code and VASP agreed within 0.05 eV on a centre and 1 point on a share nine times in ten, but another choice of orbitals often changes a share by 10 to 60% of itself, and typically moves a centre by 0.1 eV, or by 0.3 for an early metal's d and 0.7 for a metal's p."}, "notes": ["Our DFT code projects the states on free atoms' orbitals, made orthogonal by Löwdin's method, and our own script averages over energy, so counts and shares are approximate.", "A shell's centre is the mean energy of the middle 80% of its filled states, over all its element's atoms, and its marks are the means around their 10% and 90% points. Its count includes its share of the bonds, so a formally empty shell has one too.", "Energies are from the valence-band top, and states are counted down to −17 eV. A shell may have gaps between its marks, so its centre is a mean and needn't be a level. Weight in a distant band can pull a mark far out, and the centre too.", "The shares of the highest filled and the lowest empty state are means over any states that are degenerate with them. Those within 0.3 eV can differ, since a flatter band nearby can outweigh that state.", "The rest of the states lies in shells that aren't named, such as most elements' outer s, or in no orbital, as between the atoms.", "These states are calculated without spin–orbit coupling, which would split I 5p, In 5p and Tl 6p.", "The remaining notes are on the crystal's structure and ground state.", "Without spin–orbit coupling, the gap in r²SCAN+rVV10 of a halide of Tl or Pb is typically about 10% too narrow.", "With spin–orbit coupling a gap in r²SCAN+rVV10 is usually too narrow, so it needn't be nearer the real one than the gap without."], "values": {"filled_shells": {"Tl 6s": {"electrons_per_atom": 2.0, "centre_eV": -4.78, "lower_mark_eV": -5.8, "upper_mark_eV": -1.3}, "Tl 6p": {"electrons_per_atom": 0.9, "centre_eV": null, "lower_mark_eV": null, "upper_mark_eV": -1.5}, "In 5s": {"electrons_per_atom": 1.9, "centre_eV": -3.06, "lower_mark_eV": -4.8, "upper_mark_eV": -0.4}, "In 5p": {"electrons_per_atom": 1.0, "centre_eV": null, "lower_mark_eV": null, "upper_mark_eV": -1.6}, "I 5p": {"electrons_per_atom": 5.2, "centre_eV": -2.38, "lower_mark_eV": -4.3, "upper_mark_eV": -1.1}}, "shares_within_0.3_eV_of_the_valence_band_top_percent": {"I 5p": 51, "In 5s": 36, "Tl 6s": 6, "Tl 6p": 4, "In 5p": 2, "the rest": 2}, "shares_within_0.3_eV_of_the_conduction_band_bottom_percent": {"Tl 6p": 47, "In 5p": 34, "I 5p": 3, "the rest": 17}, "shares_of_the_highest_filled_state_percent": {"I 5p": 55, "In 5s": 33, "Tl 6s": 9, "Tl 6p": 1, "In 5p": 1, "the rest": 2}, "shares_of_the_lowest_empty_state_percent": {"Tl 6p": 46, "In 5p": 36, "the rest": 18}}, "structure": {"cell": {"a": 16.25, "b": 4.9, "c": 11.984, "beta": 119.46}, "sites": [["Tl", "2a", 0, 0, 0], ["Tl", "4i", 0.2022, 0, 0.7998], ["In", "4i", 0.401, 0, 0.5988], ["I", "2c", 0, 0, 0.5], ["I", "4i", 0.199, 0, 0.3029], ["I", "4i", 0.4006, 0, 0.1023]], "relaxed_in": "r²SCAN+rVV10", "starting_structure": "a calculated one from the Alexandria database"}, "ground_state": {"method": "r²SCAN+rVV10", "program": "our DFT code", "energy_above_hull_meV_per_atom": 37, "magnetic_order": "none"}, "notes_on_the_results": {"notes": ["Part of Tl 6p lies far down, among the s bands, which pull its lower mark down to −12.6 eV, and can pull its centre too, which comes out at −4.03 eV, so neither is given as a value.", "Part of In 5p lies far down, among the s bands, which pull its lower mark down to −12.6 eV, and can pull its centre too, which comes out at −3.93 eV, so neither is given as a value."]}, "run_times": {"this_property": ["Our DFT code, r²SCAN+rVV10 single point with density of states (10 atoms, 6×6×6 k-mesh, 12×12×12 k-mesh for the density of states): 67 s on 16 vCPUs (AMD EPYC)."]}}